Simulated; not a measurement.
{"material": "amorphous Hf₀.₈Zr₀.₂O₂ on monolayer MoTe₂", "family": "amorphous insulators on monolayer channels", "design": {"channel": "MoTe2", "host": "Hf", "guest": "Zr", "share": 0.2, "nitrogen": 0}, "what": "one periodic stack of amorphous Hf₀.₈Zr₀.₂O₂ and monolayer MoTe₂, with two interfaces", "formula": "Hf36Mo12Zr9H8O94Te24", "method": "A stack is periodic, with one perfect trigonal prismatic sheet of 12 formula units between the two faces of a film of the insulator. The film was melted and quenched alone by the learned potential PET-MAD, with every mass set to 25 u, and four hydrogens on each face, which extra anions balance (two H₂O in an oxide). Restraints kept it within 21 Å, the anions apart, and each hydrogen on an anion near its face. That potential, with D3's dispersion, laid the sheet on the film and set the stack's height. Then r²SCAN+rVV10 relaxed its atoms for up to about eight steps at Γ, and r²SCAN at one other k-point lined up the sheet and the film's middle by the potentials at their atoms. The insulator's edges are medians over 6 cells of the glass alone, which PET-MAD quenched and r²SCAN relaxed. They are from PBE0 with 1/ε∞ of exact exchange, in one snapshot of PET-MAD's zero-point and 300 K vibrations. The sheet is cut from the 2H crystal, as r²SCAN+rVV10 relaxes that. Its edges are the free sheet's in HSE06, each moved as spin–orbit coupling moves r²SCAN's. The code is our DFT code, but for the crystal, the spin–orbit shifts and the glass's ε∞, which are VASP's.", "check_against_measurements": {"summary": "This method failed its check, against 20 barriers for holes by photoemission on MoS₂ and WS₂ of one or more layers. A change of insulator was 1.31 eV off (root mean square), where 0.5 was allowed and predicting no change gives 1.28. The values were 1.0 eV off, and the worst, one each of TiO₂ and ZnO, 2.5 eV. Three changes of channel on silica were 0.95 eV off, against 0.57. Six conduction edges by internal photoemission were from 0.4 eV too low to 1.4 eV too high. These figures are from before hydrogen was tethered to the anions in the melt. The channel's gap, which the barrier for electrons subtracts, is unchecked, as are the density, the permittivity and the bonds.", "properties": {}}, "caveats": ["The barriers rest on the dipoles of the film's faces, which the potential and the assumed amount of hydrogen set, and the standard errors leave that out. The potential feels no long-range field, and nothing keeps a film unpolarised. So a stack's barriers are for the film's middle, between faces whose own can differ by 2 eV. An insulator that is grown on a sheet may meet it quite differently, and its screening of the sheet's gap isn't included.", "A stack has a gap if r²SCAN gives it over 0.3 eV at its one k-point. The others are averaged in, and the mean is unsound if they are the majority.", "By our own rule, a cell is partly crystallised if its cations' strongest Bragg peak is over half a perfect crystal's. Glassy ones have 0.15 to 0.4 of it, and some lie between.", "The hybrid's gaps of these glasses can miss those of real films by about 2 eV either way. Silica's is 9.9 eV against a measured 8.9 (Afanas'ev and Stesmans, 2000).", "The quick quench leaves defects in some films, such as molecules of water, or silicon with under four anions."], "this_stack": {"electron_barrier_ev": 1.792, "hole_barrier_ev": 2.902, "r2scan_gap_at_one_k_point_ev": 1.492}, "mean_of_all_stacks": {"electron_barrier_ev": 1.819, "hole_barrier_ev": 2.875, "percent_with_a_gap": 100.0}, "partly_crystallised": false, "strongest_bragg_peak_of_the_cations": 0.286, "closest_pair_across_without_hydrogen": {"atoms": "Te–O", "angstrom": 3.11}, "hydrogens_on_no_anion": 0, "quench_ps": 13.8, "structure_from_learned_potential": {"lattice_angstrom": [[12.271, 0.0, 0.0], [-6.135, 10.627, 0.0], [0.0, 0.0, 22.774]], "sites_fractional": [["Mo", 0.199, 0.715, 0.0755], ["Te", 0.8655, 0.3824, 0.9978], ["Te", 0.8672, 0.3855, 0.1547], ["Mo", 0.364, 0.0473, 0.0762], ["Te", 0.0321, 0.716, 0.9962], ["Te", 0.0313, 0.7143, 0.1538], ["Mo", 0.1974, 0.2156, 0.0769], ["Te", 0.8647, 0.8837, 0.9966], ["Te", 0.8648, 0.8813, 0.1556], ["Mo", 0.3655, 0.5493, 0.0768], ["Te", 0.0307, 0.2145, 0.9978], ["Te", 0.0318, 0.2165, 0.1562], ["Mo", 0.5326, 0.8821, 0.0779], ["Te", 0.199, 0.5478, 0.9967], ["Te", 0.1986, 0.5494, 0.155], ["Mo", 0.5279, 0.3804, 0.0755], ["Te", 0.1966, 0.0483, 0.9978], ["Te", 0.1968, 0.0474, 0.1548], ["Mo", 0.6987, 0.7181, 0.0753], ["Te", 0.3621, 0.3818, 0.9973], ["Te", 0.3638, 0.3821, 0.1558], ["Mo", 0.8658, 0.049, 0.0777], ["Te", 0.5324, 0.7162, 0.9981], ["Te", 0.5327, 0.715, 0.1561], ["Mo", 0.6994, 0.2169, 0.0777], ["Te", 0.3674, 0.8816, 0.9974], ["Te", 0.364, 0.8808, 0.1559], ["Mo", 0.8653, 0.5496, 0.0746], ["Te", 0.5325, 0.2148, 0.9983], ["Te", 0.5295, 0.2146, 0.155], ["Mo", 0.03, 0.8813, 0.0757], ["Te", 0.6961, 0.5487, 0.9965], ["Te", 0.6966, 0.5485, 0.1505], ["Mo", 0.0325, 0.3826, 0.0763], ["Te", 0.7003, 0.0501, 0.0003], ["Te", 0.6992, 0.0496, 0.1569], ["O", 0.9349, 0.1581, 0.3445], ["O", 0.9498, 0.689, 0.5368], ["Hf", 0.6233, 0.2963, 0.6996], ["O", 0.7773, 0.2224, 0.7771], ["Hf", 0.5776, 0.8617, 0.7034], ["O", 0.7703, 0.4436, 0.7512], ["Hf", 0.1473, 0.4513, 0.7528], ["Hf", 0.1458, 0.9532, 0.3666], ["O", 0.4171, 0.8479, 0.4137], ["O", 0.7194, 0.9606, 0.4094], ["O", 0.4544, 0.3109, 0.3027], ["O", 0.5035, 0.6681, 0.4255], ["Hf", 0.816, 0.4901, 0.5657], ["O", 0.3212, 0.4343, 0.7625], ["Zr", 0.6359, 0.1272, 0.5865], ["O", 0.2421, 0.3424, 0.3557], ["O", 0.9924, 0.1536, 0.6887], ["Zr", 0.8289, 0.3909, 0.3295], ["O", 0.078, 0.739, 0.7629], ["Hf", 0.4384, 0.6008, 0.8093], ["O", 0.9483, 0.5944, 0.324], ["O", 0.9742, 0.948, 0.7293], ["O", 0.9266, 0.036, 0.8361], ["O", 0.8542, 0.2367, 0.8837], ["O", 0.0526, 0.2762, 0.7863], ["O", 0.376, 0.3833, 0.6348], ["O", 0.9251, 0.8919, 0.3787], ["Zr", 0.3107, 0.051, 0.8033], ["Hf", 0.3944, 0.818, 0.5801], ["Hf", 0.1622, 0.1223, 0.4946], ["Hf", 0.4138, 0.974, 0.3598], ["O", 0.7533, 0.6629, 0.2826], ["O", 0.2328, 0.8367, 0.3349], ["O", 0.9896, 0.3374, 0.4621], ["Zr", 0.6048, 0.5882, 0.4605], ["O", 0.2693, 0.618, 0.3357], ["Zr", 0.391, 0.0381, 0.502], ["O", 0.0201, 0.4341, 0.3526], ["O", 0.5013, 0.1098, 0.4242], ["O", 0.8768, 0.6594, 0.8491], ["Hf", 0.888, 0.7223, 0.3468], ["Hf", 0.9413, 0.7474, 0.6177], ["O", 0.2316, 0.4753, 0.4384], ["O", 0.827, 0.1771, 0.6092], ["O", 0.4701, 0.8716, 0.7698], ["O", 0.7994, 0.006, 0.5252], ["O", 0.474, 0.2292, 0.7583], ["Hf", 0.015, 0.0198, 0.6453], ["O", 0.1436, 0.609, 0.7015], ["Hf", 0.683, 0.5193, 0.8172], ["O", 0.641, 0.7577, 0.6507], ["Zr", 0.1294, 0.6464, 0.3602], ["Hf", 0.9656, 0.8096, 0.7842], ["O", 0.0382, 0.7676, 0.4023], ["Hf", 0.1014, 0.7946, 0.4863], ["Hf", 0.4307, 0.3094, 0.559], ["O", 0.0039, 0.4867, 0.7989], ["O", 0.2989, 0.9665, 0.7223], ["O", 0.2782, 0.091, 0.5566], ["O", 0.1168, 0.9644, 0.8184], ["O", 0.4881, 0.5535, 0.3055], ["Hf", 0.873, 0.9485, 0.4501], ["Hf", 0.0811, 0.5026, 0.6235], ["Hf", 0.1308, 0.5033, 0.4961], ["O", 0.2505, 0.1861, 0.7769], ["O", 0.2084, 0.1578, 0.6646], ["O", 0.7509, 0.2111, 0.5127], ["O", 0.0364, 0.8641, 0.2908], ["O", 0.6487, 0.1529, 0.68], ["O", 0.7131, 0.4004, 0.8657], ["O", 0.9698, 0.5926, 0.637], ["O", 0.8687, 0.8672, 0.6077], ["O", 0.388, 0.7935, 0.6683], ["Hf", 0.3011, 0.0469, 0.6433], ["O", 0.6141, 0.9426, 0.6171], ["Hf", 0.8407, 0.3601, 0.8348], ["O", 0.7256, 0.7791, 0.4905], ["O", 0.7549, 0.6951, 0.7796], ["Hf", 0.7518, 0.1076, 0.3405], ["O", 0.3223, 0.0842, 0.34], ["Hf", 0.8421, 0.1899, 0.6961], ["O", 0.4258, 0.0069, 0.6044], ["O", 0.7527, 0.6024, 0.6163], ["O", 0.3606, 0.2176, 0.4657], ["O", 0.728, 0.6191, 0.3928], ["O", 0.1822, 0.4294, 0.6683], ["Hf", 0.6899, 0.6468, 0.6955], ["Hf", 0.6963, 0.8482, 0.5727], ["O", 0.5382, 0.4796, 0.5295], ["O", 0.9523, 0.3854, 0.6917], ["O", 0.5201, 0.9703, 0.5163], ["O", 0.0833, 0.3601, 0.5671], ["O", 0.2651, 0.3014, 0.5364], ["O", 0.3605, 0.2077, 0.8759], ["O", 0.483, 0.4412, 0.4028], ["Hf", 0.2729, 0.7763, 0.7461], ["O", 0.1244, 0.6434, 0.4513], ["O", 0.7412, 0.0082, 0.7369], ["O", 0.2875, 0.8652, 0.8266], ["O", 0.8901, 0.7015, 0.7049], ["O", 0.029, 0.9327, 0.4913], ["O", 0.679, 0.378, 0.3762], ["Hf", 0.0613, 0.1162, 0.7769], ["Zr", 0.7965, 0.0862, 0.8303], ["Hf", 0.9594, 0.567, 0.7265], ["O", 0.7316, 0.4473, 0.49], ["O", 0.5138, 0.7643, 0.5374], ["O", 0.64, 0.9746, 0.8681], ["O", 0.553, 0.7021, 0.747], ["O", 0.2801, 0.621, 0.7859], ["Hf", 0.9168, 0.2042, 0.5277], ["Hf", 0.1883, 0.3, 0.6151], ["O", 0.4558, 0.2342, 0.6469], ["Hf", 0.3405, 0.2516, 0.3797], ["Hf", 0.4561, 0.8817, 0.856], ["O", 0.0496, 0.1299, 0.573], ["O", 0.4428, 0.7173, 0.8718], ["Hf", 0.3803, 0.3214, 0.7201], ["Hf", 0.3645, 0.5403, 0.367], ["O", 0.7875, 0.2432, 0.2811], ["O", 0.5374, 0.2111, 0.5325], ["Hf", 0.062, 0.3055, 0.387], ["O", 0.1057, 0.9128, 0.6331], ["O", 0.5765, 0.4687, 0.7251], ["O", 0.4678, 0.0688, 0.8552], ["O", 0.7745, 0.2401, 0.3949], ["O", 0.1607, 0.1139, 0.4015], ["O", 0.5285, 0.5125, 0.845], ["Hf", 0.5551, 0.8503, 0.4539], ["Zr", 0.6631, 0.275, 0.4523], ["O", 0.2427, 0.9554, 0.4424], ["O", 0.7055, 0.3458, 0.6177], ["O", 0.2597, 0.8458, 0.5354], ["O", 0.2309, 0.622, 0.5694], ["O", 0.9665, 0.4698, 0.5495], ["O", 0.5649, 0.0115, 0.3171], ["Zr", 0.6043, 0.4909, 0.3252], ["O", 0.7133, 0.4315, 0.267], ["O", 0.0031, 0.14, 0.4628], ["H", 0.4589, 0.2403, 0.2873], ["H", 0.0764, 0.8353, 0.2633], ["H", 0.6611, 0.3503, 0.249], ["H", 0.768, 0.6497, 0.2422], ["H", 0.9234, 0.6438, 0.8789], ["H", 0.378, 0.2884, 0.8605], ["H", 0.4302, 0.2245, 0.9017], ["H", 0.5442, 0.1491, 0.8564]]}, "structure_after_r2scan": {"lattice_angstrom": [[12.271, 0.0, 0.0], [-6.135, 10.627, 0.0], [0.0, 0.0, 22.774]], "sites_fractional": [["Mo", 0.2488, 0.7359, 0.0737], ["Te", 0.9177, 0.4018, 0.9937], ["Te", 0.9174, 0.401, 0.1542], ["Mo", 0.4196, 0.0641, 0.0735], ["Te", 0.0836, 0.7335, 0.993], ["Te", 0.0837, 0.7316, 0.1543], ["Mo", 0.2503, 0.2395, 0.0741], ["Te", 0.919, 0.9019, 0.9928], ["Te", 0.9166, 0.9002, 0.1548], ["Mo", 0.4247, 0.5688, 0.0738], ["Te", 0.0845, 0.2337, 0.9931], ["Te", 0.0852, 0.2348, 0.1552], ["Mo", 0.5789, 0.8934, 0.0742], ["Te", 0.25, 0.5646, 0.997], ["Te", 0.2509, 0.5656, 0.1508], ["Mo", 0.5762, 0.3927, 0.0725], ["Te", 0.247, 0.0644, 0.9982], ["Te", 0.2494, 0.0662, 0.1508], ["Mo", 0.7508, 0.7436, 0.073], ["Te", 0.4159, 0.4013, 0.9936], ["Te", 0.4186, 0.4012, 0.1539], ["Mo", 0.9262, 0.0678, 0.0746], ["Te", 0.5852, 0.735, 0.9925], ["Te", 0.5846, 0.7342, 0.1551], ["Mo", 0.7515, 0.2388, 0.074], ["Te", 0.4162, 0.8975, 0.9949], ["Te", 0.4157, 0.8979, 0.154], ["Mo", 0.9242, 0.5678, 0.0732], ["Te", 0.583, 0.2305, 0.9936], ["Te", 0.5814, 0.2303, 0.1523], ["Mo", 0.0768, 0.8926, 0.0745], ["Te", 0.7497, 0.5688, 0.997], ["Te", 0.7503, 0.5686, 0.1454], ["Mo", 0.0781, 0.394, 0.074], ["Te", 0.7531, 0.0658, 0.9993], ["Te", 0.7519, 0.0664, 0.1509], ["O", 0.92, 0.1528, 0.3464], ["O", 0.9378, 0.6845, 0.5387], ["Hf", 0.6119, 0.2909, 0.7002], ["O", 0.7669, 0.2183, 0.777], ["Hf", 0.5643, 0.8573, 0.7037], ["O", 0.7595, 0.4381, 0.7515], ["Hf", 0.1394, 0.4493, 0.7539], ["Hf", 0.1288, 0.9478, 0.3678], ["O", 0.401, 0.845, 0.4161], ["O", 0.705, 0.9556, 0.4103], ["O", 0.4371, 0.3051, 0.3039], ["O", 0.4884, 0.6654, 0.4257], ["Hf", 0.8025, 0.4865, 0.567], ["O", 0.3128, 0.433, 0.7625], ["Zr", 0.6215, 0.1215, 0.5864], ["O", 0.2263, 0.3382, 0.357], ["O", 0.9789, 0.1489, 0.6906], ["Zr", 0.8117, 0.3852, 0.3299], ["O", 0.0703, 0.7403, 0.7612], ["Hf", 0.4301, 0.5986, 0.8107], ["O", 0.9307, 0.5888, 0.325], ["O", 0.9648, 0.9449, 0.7298], ["O", 0.9122, 0.03, 0.8354], ["O", 0.8434, 0.2317, 0.8825], ["O", 0.0495, 0.2754, 0.7879], ["O", 0.3636, 0.379, 0.6351], ["O", 0.9115, 0.8876, 0.3793], ["Zr", 0.3016, 0.0504, 0.8045], ["Hf", 0.3802, 0.8127, 0.5807], ["Hf", 0.1477, 0.1171, 0.4956], ["Hf", 0.3983, 0.9697, 0.3608], ["O", 0.7375, 0.6544, 0.2816], ["O", 0.2164, 0.8316, 0.3374], ["O", 0.9754, 0.3336, 0.4632], ["Zr", 0.5883, 0.5838, 0.46], ["O", 0.2532, 0.6129, 0.3375], ["Zr", 0.3754, 0.0319, 0.503], ["O", 0.0029, 0.4284, 0.3541], ["O", 0.4847, 0.104, 0.4256], ["O", 0.8735, 0.6459, 0.8438], ["Hf", 0.8716, 0.7175, 0.3462], ["Hf", 0.929, 0.7433, 0.6195], ["O", 0.2181, 0.4714, 0.4402], ["O", 0.8134, 0.1725, 0.6095], ["O", 0.4594, 0.8677, 0.7704], ["O", 0.7861, 0.0008, 0.5263], ["O", 0.4656, 0.2288, 0.7592], ["Hf", 0.0028, 0.0161, 0.6461], ["O", 0.132, 0.6045, 0.7027], ["Hf", 0.6736, 0.5135, 0.8166], ["O", 0.6266, 0.7529, 0.651], ["Zr", 0.1123, 0.6406, 0.3607], ["Hf", 0.9562, 0.8078, 0.7851], ["O", 0.0201, 0.761, 0.4035], ["Hf", 0.0865, 0.7874, 0.4866], ["Hf", 0.4174, 0.3042, 0.5593], ["O", 0.995, 0.483, 0.799], ["O", 0.2898, 0.9664, 0.7233], ["O", 0.2647, 0.0862, 0.5573], ["O", 0.1065, 0.9633, 0.8196], ["O", 0.4723, 0.5487, 0.3065], ["Hf", 0.8585, 0.9437, 0.4508], ["Hf", 0.0679, 0.4982, 0.625], ["Hf", 0.1165, 0.4985, 0.4973], ["O", 0.2409, 0.1822, 0.7761], ["O", 0.1954, 0.1541, 0.6641], ["O", 0.7356, 0.2034, 0.5127], ["O", 0.0222, 0.8572, 0.2915], ["O", 0.6355, 0.1475, 0.6801], ["O", 0.701, 0.3933, 0.8654], ["O", 0.9578, 0.589, 0.6389], ["O", 0.8554, 0.8632, 0.6097], ["O", 0.3748, 0.7895, 0.6686], ["Hf", 0.2882, 0.0431, 0.6443], ["O", 0.6011, 0.9382, 0.6174], ["Hf", 0.8309, 0.3559, 0.8349], ["O", 0.7115, 0.7735, 0.4912], ["O", 0.745, 0.6929, 0.7823], ["Hf", 0.7371, 0.1032, 0.3408], ["O", 0.3064, 0.079, 0.3416], ["Hf", 0.8297, 0.1854, 0.6962], ["O", 0.4111, 0.0012, 0.6048], ["O", 0.7405, 0.5997, 0.6176], ["O", 0.3469, 0.2133, 0.4667], ["O", 0.711, 0.6157, 0.3924], ["O", 0.1701, 0.4252, 0.6692], ["Hf", 0.6788, 0.646, 0.6974], ["Hf", 0.6822, 0.8424, 0.573], ["O", 0.5249, 0.4733, 0.5291], ["O", 0.9391, 0.3801, 0.692], ["O", 0.5066, 0.9664, 0.5172], ["O", 0.0705, 0.3564, 0.5679], ["O", 0.251, 0.2957, 0.537], ["O", 0.3636, 0.2158, 0.8742], ["O", 0.4661, 0.4366, 0.4036], ["Hf", 0.262, 0.7733, 0.7472], ["O", 0.1095, 0.6381, 0.4521], ["O", 0.7276, 0.003, 0.7369], ["O", 0.2766, 0.8605, 0.8274], ["O", 0.8774, 0.6974, 0.7065], ["O", 0.0132, 0.9281, 0.4922], ["O", 0.662, 0.3731, 0.3778], ["Hf", 0.0508, 0.1125, 0.7785], ["Zr", 0.7809, 0.079, 0.8307], ["Hf", 0.9487, 0.5646, 0.7285], ["O", 0.7203, 0.4412, 0.4913], ["O", 0.4993, 0.7598, 0.5376], ["O", 0.6268, 0.974, 0.8716], ["O", 0.5447, 0.6997, 0.7483], ["O", 0.2717, 0.6194, 0.7867], ["Hf", 0.9033, 0.1999, 0.5288], ["Hf", 0.1763, 0.2968, 0.6159], ["O", 0.4419, 0.2287, 0.6484], ["Hf", 0.325, 0.247, 0.3808], ["Hf", 0.4445, 0.8766, 0.8574], ["O", 0.0346, 0.1265, 0.5741], ["O", 0.4362, 0.7139, 0.8736], ["Hf", 0.3709, 0.3195, 0.7209], ["Hf", 0.3492, 0.5358, 0.3679], ["O", 0.7732, 0.2384, 0.282], ["O", 0.5227, 0.2059, 0.5333], ["Hf", 0.0465, 0.3003, 0.3882], ["O", 0.0933, 0.9087, 0.6338], ["O", 0.5682, 0.4668, 0.7249], ["O", 0.4566, 0.0645, 0.8551], ["O", 0.7582, 0.235, 0.3953], ["O", 0.1461, 0.1099, 0.4027], ["O", 0.5179, 0.506, 0.8433], ["Hf", 0.5404, 0.8472, 0.4545], ["Zr", 0.6474, 0.2696, 0.453], ["O", 0.2253, 0.9505, 0.4441], ["O", 0.6903, 0.3411, 0.6179], ["O", 0.2457, 0.84, 0.5357], ["O", 0.2175, 0.6176, 0.5702], ["O", 0.9517, 0.4641, 0.5513], ["O", 0.5497, 0.0057, 0.3193], ["Zr", 0.5884, 0.4857, 0.3248], ["O", 0.695, 0.4241, 0.2681], ["O", 0.989, 0.1355, 0.4636], ["H", 0.438, 0.2341, 0.2864], ["H", 0.0633, 0.8283, 0.2645], ["H", 0.6455, 0.3443, 0.2481], ["H", 0.7539, 0.6362, 0.2419], ["H", 0.9218, 0.6301, 0.8725], ["H", 0.3791, 0.297, 0.8599], ["H", 0.4381, 0.2342, 0.8965], ["H", 0.5333, 0.1441, 0.8597]]}, "definitions": "The barrier for holes is the channel's valence edge less the insulator's, and that for electrons is the insulator's conduction edge less the channel's. By our own rule, the glass's valence edge passes over one filled level for every 20 anions, which in oxides usually puts it 0.2 to 0.7 eV under the highest, and with nitrogen can put it further. Its conduction edge passes over up to as many empty levels that are spread over fewer than ten atoms.", "run_times": ["r²SCAN and HSE06 on the channel in our DFT code, 2 runs (3 to 12 atoms): 17 to 235 s each on 16 vCPUs (AMD EPYC, Intel Xeon).", "melt, quench and vibrations of the glass with PET-MAD, 6 runs (105 atoms): 1,433 to 2,146 s each on 4 vCPUs (AMD EPYC).", "r²SCAN relaxation of the glass in our DFT code, 6 runs (105 atoms): 159 to 619 s each on 16 vCPUs (AMD EPYC, Intel Xeon).", "levels of the glass in our DFT code, once with HSE06 and twice with dielectric-dependent PBE0, 6 runs (105 atoms): 418 to 557 s each on 16 vCPUs (AMD EPYC).", "melt and quench of the film with PET-MAD, 16 runs (147 atoms): 833 to 2,819 s each on 4 vCPUs (AMD EPYC, Intel Xeon).", "relaxation of the sheet on the film with PET-MAD and D3, 16 runs (183 atoms): 457 to 833 s each on 4 vCPUs (AMD EPYC).", "r²SCAN+rVV10 relaxation of the stack in our DFT code, 16 runs (183 atoms): 135 to 378 s each on 16 vCPUs (AMD EPYC, Intel Xeon)."]}